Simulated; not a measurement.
{"what": "the Hf 4f XPS line, atom by atom", "series": ["the Hf 4f line in this stack, by the atom's bonds and depth, with typical atoms of the commonest and the most unlike bondings"], "stack": "HfO₂ on Ge(001)", "model": "The clean cell has 215 atoms and is 11.4 × 11.4 Å in the plane. It repeats 15 Å of Ge and 13 Å of amorphous HfO₂, with no vacuum. The cell is a periodic stack of 15 Å of Ge(001), at its own r²SCAN lattice in the plane, and 13 Å of amorphous HfO₂, of about 10.0 g/cm³. The channel's two faces have 24 Ge–O and 4 Ge–H bonds, and 2 Ge–Ge between their own atoms. The film has just enough oxygen to close every shell. The learned potentials NEP89 and PET-MAD melted the film and cooled it over about 160 ps, with restraints that kept the faces' chosen bonds, the layers and a small dipole, and kept it from crystallising. It was chosen from several such quenches for a clean gap and a weak field in the channel, in r²SCAN. r²SCAN made and undid 12 defects in it, to let it settle, and relaxed its atoms and its period. A real interface has many local structures, and this is only one model.", "method": "XPS binding energies by ΔSCF in VASP 6.6.1, with plane waves to 420 eV and PAW potentials, in the screened hybrid HSE06, the meta-GGA r²SCAN and the GGA PBEsol, each self-consistent. A binding energy is the total energy with one core electron taken from one atom, less the ground state's, with the atoms held. The valence electrons relax about the hole. The hole is spherical and has no spin, and the other core electrons are frozen, so there are no multiplets, spin–orbit splittings, satellites or widths. The structures were relaxed beforehand in our DFT code's HSE06. The runs have the one k-point (¼, ¼, ¼). The electron leaves the cell, and the hole's periodic images are removed by this study's own solution of Komsa and Pasquarello's model, with the layers' calculated optical permittivities. That leaves a lone hole at its nearest interface, with the thick layer on each side going on for ever, and with any layer of under 8.5 Å between them as it is. No layer has free carriers. The PAW files are Ge_d_GW, H, Hf_sv_GW and O. VASP's warning from BRMIX comes once, as a charged cell's run starts from neutral atoms' densities, and is harmless there. Where mixing didn't settle, a run went on by direct minimisation, and any error from FEXCP is that first try's.", "known_errors": "Against measurements, this study's HSE06 values (r²SCAN's at metals) were off on average by 0.32 eV (28.4%) in 55 shifts of atoms at interfaces or defects (with the right sign in 50 of the 51 of 0.3 eV or more), 0.33 eV (12.1%) in 16 shifts between layers (with the right sign in 16 of the 16 of 0.3 eV or more) and 0.42 eV (42% of a typical shift of 1 eV) in 38 lines counted from another element's or from a metal's Fermi level. Our marks are 25% with nine right signs in ten for each of the first two groups, and 0.5 eV for the third. By those, the first misses. Without GeO₂'s values, whose miss led us to change Ge's PAW file, the first group was 0.29 eV (26.6%) off, and the first misses. 49 more measured values have no calculated one. A measured peak's assignment to a bonding is itself often inferred, and some were measured on another shell, as Ga's and Ge's 3d. As a test of the frozen core, HSE06's shifts between gas molecules were set against all-electron ΔSCF in PySCF: Hf 4f was, on average over 3 shifts, 0.29 eV (21%) too large. In r²SCAN, a cell of twice the area moved six shifts in three clean stacks by up to 0.04 eV (4% of a shift of 1 eV), and a 4 × 4 mesh of k-points by up to 0.01. A shift between two layers includes this model's interface dipole. Its error can only be judged from the band offsets, which have the functional's own error too. In our DFT code's HSE06 its barrier for holes from Ge into amorphous HfO₂, as a mean over its interfaces, is 0.86 eV (32%) under the median of 6 laboratories' measurements, which span 0.6 eV.", "conventions": "A shift is positive where the binding energy is higher, and counts from a layer's mean line in the clean stack: Hf 4f from that of the amorphous HfO₂. A mean line is that of the layer's regular inner atoms, with their mean initial state and the mean screening of up to three of them. A shift's initial-state part is that of the core's Kohn–Sham level in the ground state, and its final-state part is the rest, which comes from how the hole is screened. Each binding energy is calculated as a difference from the same line in a gas. A shift uses no measured value. The valence edge of Ge is its bulk's, at the layer's middle in the clean stack, in each functional's own bands, and a crystal's includes spin–orbit coupling. Its distance from this cell's last filled level is our DFT code's, with r²SCAN's for PBEsol. A measurement from the Fermi level is higher by that level's height over the edge. An IAO charge is an atom's charge in our DFT code's intrinsic atomic orbitals, in HSE06, without the hole. Atoms keep their numbers in the clean stack. A depth counts from the plane that divides two layers, which an interface's own atoms can lie on either side of. Interface 1 is the upper (001) face of Ge under HfO₂. Interface 2 is the lower (001) face of Ge under HfO₂.", "mean_lines": [{"line": "Hf 4f", "layer": "amorphous HfO₂", "inner_atoms": 22, "of_which_a_hole_counts_in_the_mean": 3, "shift_eV": "the zero", "Hf 4f binding energy from the valence edge of Ge, less that of gaseous HfF₄ from the vacuum, eV": {"HSE06": -9.73, "r²SCAN": -9.4, "PBEsol": -9.17}, "standard_deviation_of_their_initial_state_shifts_in_PBEsol_eV": 0.28, "slope_of_the_layer's_initial_state_shifts_along_z_in_PBEsol_eV_per_nm": 0.1, "part of the line that is screening by the other layers, in the continuum model, eV": -0.09}], "atoms_with_a_hole": [{"atom": "Hf152", "place": "1.7 Å into the amorphous HfO₂ from interface 1", "bonds_angstrom": {"O210": 1.906, "O140": 2.04, "O91": 2.169, "O98": 2.213, "O120": 2.229, "O193": 2.244, "O99": 2.293}, "iao_charge": 1.47, "Hf 4f shift, eV": {"HSE06": -0.47, "r²SCAN": -0.46, "PBEsol": -0.49}, "parts_of_PBEsol's_shift_eV": {"initial_state": -0.35, "final_state": -0.14}}, {"atom": "Hf126", "place": "2.8 Å into the amorphous HfO₂ from interface 1", "bonds_angstrom": {"O118": 1.954, "O117": 2.025, "O169": 2.029, "O186": 2.064, "O196": 2.18, "O175": 2.627}, "iao_charge": 1.52, "Hf 4f shift, eV": {"HSE06": -0.2, "r²SCAN": -0.22, "PBEsol": -0.22}, "parts_of_PBEsol's_shift_eV": {"initial_state": -0.18, "final_state": -0.04}}, {"atom": "Hf134", "place": "5.6 Å into the amorphous HfO₂ from interface 1", "bonds_angstrom": {"O187": 2.062, "O200": 2.08, "O116": 2.088, "O179": 2.177, "O164": 2.194, "O190": 2.224, "O171": 2.23}, "iao_charge": 1.59, "Hf 4f shift, eV": {"HSE06": 0.03, "r²SCAN": 0.03, "PBEsol": 0.03}, "parts_of_PBEsol's_shift_eV": {"initial_state": 0.05, "final_state": -0.02}}, {"atom": "Hf131", "place": "5.9 Å into the amorphous HfO₂ from interface 2", "bonds_angstrom": {"O150": 2.01, "O164": 2.032, "O157": 2.045, "O215": 2.144, "O143": 2.273, "O159": 2.34}, "iao_charge": 1.61, "Hf 4f shift, eV": {"HSE06": 0.29, "r²SCAN": 0.27, "PBEsol": 0.28}, "parts_of_PBEsol's_shift_eV": {"initial_state": 0.29, "final_state": -0.01}}, {"atom": "Hf163", "place": "5.4 Å into the amorphous HfO₂ from interface 2", "bonds_angstrom": {"O138": 2.027, "O171": 2.076, "O165": 2.08, "O187": 2.146, "O184": 2.153, "O201": 2.185, "O207": 2.198}, "iao_charge": 1.51, "Hf 4f shift, eV": {"HSE06": -0.36, "r²SCAN": -0.33, "PBEsol": -0.31}, "parts_of_PBEsol's_shift_eV": {"initial_state": -0.34, "final_state": 0.03}}, {"atom": "Hf153", "place": "5.0 Å into the amorphous HfO₂ from interface 2", "bonds_angstrom": {"O178": 2.101, "O156": 2.107, "O173": 2.145, "O192": 2.176, "O125": 2.223, "O158": 2.284, "O198": 2.348, "O204": 2.382}, "iao_charge": 1.56, "Hf 4f shift, eV": {"HSE06": 0.35, "r²SCAN": 0.36, "PBEsol": 0.34}, "parts_of_PBEsol's_shift_eV": {"initial_state": 0.42, "final_state": -0.08}}, {"atom": "Hf142", "place": "2.5 Å into the amorphous HfO₂ from interface 2", "bonds_angstrom": {"O111": 2.046, "O184": 2.068, "O138": 2.121, "O212": 2.164, "O109": 2.204, "O176": 2.247, "O101": 2.436}, "iao_charge": 1.58, "Hf 4f shift, eV": {"HSE06": 0.38, "r²SCAN": 0.36, "PBEsol": 0.35}, "parts_of_PBEsol's_shift_eV": {"initial_state": 0.47, "final_state": -0.12}}, {"atom": "Hf149", "place": "2.4 Å into the amorphous HfO₂ from interface 2", "bonds_angstrom": {"O209": 1.938, "O168": 1.954, "O106": 2.023, "O215": 2.088, "O155": 2.216}, "iao_charge": 1.56, "Hf 4f shift, eV": {"HSE06": -0.42, "r²SCAN": -0.42, "PBEsol": -0.38}, "parts_of_PBEsol's_shift_eV": {"initial_state": -0.33, "final_state": -0.05}}], "agreement_of_the_functionals_on_those_shifts": {"margin": 0.1, "all methods": {"on_each_atom's_sign": {"agree": 7, "disagree": 0, "too_close_to_tell": 1}, "on_each_pair's_order": {"agree": 22, "disagree": 0, "too_close_to_tell": 6}}, "r²SCAN against HSE06": {"on_each_atom's_sign": {"agree": 7, "disagree": 0, "too_close_to_tell": 1}, "on_each_pair's_order": {"agree": 23, "disagree": 0, "too_close_to_tell": 5}, "mean_difference": -0.00125, "mean_absolute_difference_as_percent_of_the_mean_size": 4.4, "mean_absolute_difference_in_changes_between_atoms_as_percent_of_their_mean_size": 4.9}, "PBEsol against HSE06": {"on_each_atom's_sign": {"agree": 7, "disagree": 0, "too_close_to_tell": 1}, "on_each_pair's_order": {"agree": 22, "disagree": 0, "too_close_to_tell": 6}, "mean_difference": 0.0, "mean_absolute_difference_as_percent_of_the_mean_size": 7.2, "mean_absolute_difference_in_changes_between_atoms_as_percent_of_their_mean_size": 7.7}}, "PBEsol's initial-state shifts of all the Hf atoms, with no hole": [{"layer": "amorphous HfO₂", "bonded_to": "five O", "atoms": 1, "mean_eV": -0.33}, {"layer": "amorphous HfO₂", "bonded_to": "six O", "atoms": 16, "mean_eV": 0.01, "range_eV": [-0.52, 0.55]}, {"layer": "amorphous HfO₂", "bonded_to": "seven O", "atoms": 17, "mean_eV": -0.02, "range_eV": [-0.46, 0.47]}, {"layer": "amorphous HfO₂", "bonded_to": "eight O", "atoms": 3, "mean_eV": 0.32, "range_eV": [0.25, 0.42]}], "median minutes for one hole on 32 CPUs, with each functional starting from the last one's orbitals": {"PBEsol": 8.8, "r²SCAN": 9.5, "HSE06": 55.6}, "run_times": ["single points of the ground state in VASP, in PBEsol, then r²SCAN, then HSE06 (215 atoms): 5,468 s on 32 vCPUs (Intel Xeon).", "single points with a core hole in VASP, in PBEsol, then r²SCAN, then HSE06, 8 runs (215 atoms): 3,988 to 6,152 s each on 32 vCPUs (AMD EPYC, Intel Xeon)."]}